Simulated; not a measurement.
{"subject": "Diffusion of one Os adatom on W(110)", "series": ["Adatoms on W(110), in which the adatom changes", "Os adatoms on metals' bcc (110) faces, in which the substrate's metal changes"], "substrate": "The cell has W₆₄ and one adatom, in 10.95 × 10.95 Å at 109°, and is 22.2 Å high. It was cut from the bcc crystal (a = 3.162 Å in r²SCAN+rVV10), with close-packed rows along x, and its lowest 32 atoms are held. The clean slab was relaxed in each semilocal method, also from one random shake, which found nothing lower by over 0.02 eV. No other reconstruction was tried, whatever the real face does.", "method": {"r²SCAN+rVV10": "Plane-wave PAW in the DFT code, with a cutoff of 570 eV (the middle of a smooth one), 3 × 3 k-points centred on Γ, Gaussian smearing of 0.15 eV extrapolated to zero, and a dipole correction. Sites and saddles were run without spin, unless a test of each found a lower magnetic state. Each site and saddle is converged to 0.03 eV/Å on DFT's own forces, and each saddle's DFT curvature along its path is negative or nearly zero, unless a doubt says otherwise. Forces had an SCF tolerance of 1e-6 eV an atom, which is looser than the default. Each energy had the default, and the program's search for lower electronic states.", "PBEsol": "Converged in the same way at its own lattice constant (-0.2%), with a cutoff of 420 eV. Its points began at r²SCAN+rVV10's, and it had no search of its own for other sites or paths.", "RPBE": "Converged in the same way at its own lattice constant (+1.1%), with a cutoff of 420 eV. Its points began at r²SCAN+rVV10's, and it had no search of its own for other sites or paths.", "search": "The learned potential PET-MAD-S v1.6.0 and then PET-OMat-S v1.0.0, corrected to this case's 10 r²SCAN+rVV10 points, proposed the structures. From 6 unlike places it found 1 site and traced 2 paths between sites, and 2 exchanges with one surface atom, of which DFT followed the lowest if it came within about 0.6 eV of the hops. Every energy here is DFT's, but which sites a saddle joins, and the stability of each point in other directions, rest on that corrected potential. An exchange that DFT didn't follow can still end far below the adatom's lowest site.", "left_out": "The energies have no zero-point or thermal part, and no spin–orbit coupling. The cell is neutral, and the surface has no defects but those named."}, "known_errors": ["Against 87 measured barriers on flat faces, mostly of metals, r²SCAN+rVV10's median error is 26% (0.08 eV), more often too high than too low, which misses our mark of 20%. Between cases that share an adatom or a substrate and differ by over 0.1 eV, it has the right order in 169 of 186 pairs, with a mean error of 47% of the mean difference. The measurements have errors too, and those of different laboratories sometimes differ severalfold. On the 67 that all three have, the median errors are 25% in r²SCAN+rVV10, 26% in PBEsol and 19% in RPBE.", "Against 26 measured adsorption energies of metal atoms, nearly all on metals, r²SCAN+rVV10's median error is 26% (0.53 eV; always guessing the measured median gives 15%), and it binds too strongly in 21. That misses our mark of 10%.", "A harder search from other starts, begun on another potential, was made for 24 random cases of this sort. It changed none of 31 barriers by over 0.03 eV, and 2 more had a value in only one of the searches. Rearranged structures are only met by chance, and it met one over 0.1 eV below the usual search's lowest in 1 of those cases. In one its lowest site was 1.6 eV (20%) higher.", "In 15 random cases on flat metals, two more layers with a finer k-mesh and more vacuum changed barriers by a mean of 0.01 eV (2% of their mean size) and at most 0.03 eV, and adsorption energies by a mean of 0.04 eV (1% or less of their mean size) and at most 0.14 eV. In 1 case the larger cell gave no barrier. In one more the two cells' lowest sites were unlike structures, 2.8 eV apart.", "In 11 random cases on flat metals, a wider cell changed barriers by a mean of 0.01 eV (3% of their mean size) and at most 0.07 eV, and adsorption energies by a mean of 0.04 eV (1% of their mean size) and at most 0.11 eV. In one more the two cells' lowest sites were unlike structures, 1.1 eV apart."], "meanings": "An adsorption energy is from the clean slab and the free atom, and is negative where the atom binds. A barrier for hopping is the highest saddle on the lowest route that was found from the adatom's lowest site to a copy of it, less that site's energy. A structure counts as rearranged, and not as a site, if an atom of the slab has left its place, or if the adatom lies over 2 Å below where it would touch the slab from above (by covalent radii).", "energies_eV": {"barrier for hopping, in the easiest direction": {"r²SCAN+rVV10": 1.047, "PBEsol": 1.038, "RPBE": 0.969}, "adsorption energy": {"r²SCAN+rVV10": -7.951, "PBEsol": -8.724, "RPBE": -7.261}}, "agreement_between_methods": ["The barrier for hopping spans 0.078 eV among these 3 methods, or 8% of their mean size.", "The adsorption energy spans 1.463 eV among these 3 methods, or 18% of their mean size.", "They agree on the sign of each energy that more than one of them gives."], "rates_per_second": {"about": "At 25, 100, 250 and 400 °C, for crossing one copy of that saddle from the site that its barrier counts from, by transition-state theory with no tunnelling or recrossing. Every method takes r²SCAN+rVV10's prefactors, which treat the adatom alone, on a held slab, as a quantum harmonic oscillator. The prefactors haven't been checked against measurements, and an error of 0.1 eV in a barrier changes a rate 49-fold at 25 °C and 5.6-fold at 400 °C.", "hopping, in the easiest direction": {"prefactor": "1.3e12, 1.3e12, 1.3e12, 1.3e12 (from vibrations of 1.3, 3.5 and 5.7 THz at the site, and 3.5 and 5.8 THz across the saddle)", "r²SCAN+rVV10": "2.6e-6, 9.3e-3, 1.1e2, 1.9e4", "PBEsol": "3.7e-6, 1.2e-2, 1.3e2, 2.2e4", "RPBE": "5.4e-5, 1.1e-1, 5.9e2, 7.1e4", "fastest_over_slowest": "21, 11, 5.6, 3.8"}}, "routes_in_r²SCAN+rVV10": {"barrier for hopping, in the easiest direction": "Routes of this height span the whole plane. On the corrected potential one of them has 1 move, of 2.7 Å, and advances by (-2.7, 0.0) Å."}, "sites_and_saddles_in_r²SCAN+rVV10": {"lowest site": {"place": "a long bridge (the lattice's own site)", "nearest_neighbours_A": "2 W at 2.40, 1 W at 2.77, 1 W at 2.78", "height_over_the_clean_slab's_outermost_atom_A": 1.78, "most_displaced_atom_of_the_slab": "W, by 0.10 Å", "adatom's_Bader_charge_e": -0.82, "adatom's_Hirshfeld_moment_muB": 0.0, "change_in_the_work_function_eV": -0.35, "atoms_around_the_adatom_A": "Os 0.00 0.00 0.00; W -0.95 -1.34 -1.76; W 0.95 1.34 -1.76; W 1.79 -1.27 -1.69; W -1.80 1.27 -1.69; W 0.00 0.00 -3.95"}, "saddle of the hop": {"energy_over_the_lowest_site_eV": 1.047, "place": "a short bridge", "nearest_neighbours_A": "2 W at 2.35", "height_over_the_clean_slab's_outermost_atom_A": 1.84, "most_displaced_atom_of_the_slab": "W, by 0.10 Å", "adatom's_Bader_charge_e": -0.76, "adatom's_Hirshfeld_moment_muB": 0.0, "change_in_the_work_function_eV": -0.31, "adatom's_rough_share_of_the_motion_along_the_path": 0.9, "atoms_around_the_adatom_A": "Os 0.00 0.00 0.00; W 0.49 -1.39 -1.83; W -0.49 1.39 -1.83; W -2.25 -1.26 -1.76; W 2.25 1.26 -1.76; W 3.21 -1.32 -1.81; W -3.21 1.32 -1.81"}}, "clean_surface": {"work_function_eV": {"r²SCAN+rVV10": 4.98, "PBEsol": 4.91, "RPBE": 4.67}, "top_layer's_d_band_centre_from_the_Fermi_level_eV": {"r²SCAN+rVV10": {"W": 0.0}}}, "free_atom": {"moment_muB": {"r²SCAN+rVV10": 4.0, "PBEsol": 4.0, "RPBE": 4.0}}, "run_times": ["r²SCAN+rVV10 relaxation of a bulk metal in the DFT code (1 atoms): 9 s on 8 vCPUs (AMD EPYC).", "r²SCAN+rVV10 relaxation of a clean slab (64 atoms): 432 s on 16 vCPUs (AMD EPYC).", "search for sites and paths on the learned potential PET-MAD-S v1.6.0 (65 atoms): 108 s on 8 vCPUs (AMD EPYC).", "r²SCAN+rVV10 single points that steer the search in the DFT code, 2 runs (65 atoms): 20 to 24 s each on one H100.", "search for sites and paths on the learned potential PET-OMat-S v1.0.0, corrected to the DFT points so far, 3 runs (65 atoms): 75 to 115 s each on 8 vCPUs (AMD EPYC, Intel Xeon).", "r²SCAN+rVV10 points that settle a minimum, and its search for lower states, in the DFT code (65 atoms): 41 s on one H100.", "r²SCAN+rVV10 points that settle a saddle, and its search for lower states, in the DFT code (65 atoms): 52 s on one H100.", "r²SCAN+rVV10 single point of a clean slab, with the search for lower states, in the DFT code (64 atoms): 487 s on 16 vCPUs (AMD EPYC).", "r²SCAN+rVV10 states of a free atom in the DFT code (1 atoms): 363 s on 8 vCPUs (AMD EPYC).", "r²SCAN+rVV10 single points for the adatom's vibrations in the DFT code, 2 runs (65 atoms): 26 to 27 s each on one H100.", "PBEsol relaxation of a bulk metal in the DFT code (1 atoms): 8 s on 8 vCPUs (AMD EPYC).", "PBEsol relaxation of a clean slab, 2 runs (64 atoms): 22 to 196 s each on 16 vCPUs (AMD EPYC).", "PBEsol single point of a clean slab, with the search for lower states, in the DFT code (64 atoms): 198 s on 16 vCPUs (AMD EPYC).", "PBEsol states of a free atom in the DFT code (1 atoms): 23 s on 8 vCPUs (AMD EPYC).", "PBEsol points that settle a minimum, and its search for lower states, in the DFT code (65 atoms): 46 s on one H100.", "PBEsol points that settle a saddle, and its search for lower states, in the DFT code (65 atoms): 30 s on one H100.", "RPBE relaxation of a bulk metal in the DFT code (1 atoms): 7 s on 8 vCPUs (AMD EPYC).", "RPBE relaxation of a clean slab, 2 runs (64 atoms): 18 to 209 s each on 16 vCPUs (AMD EPYC).", "RPBE single point of a clean slab, with the search for lower states, in the DFT code (64 atoms): 231 s on 16 vCPUs (AMD EPYC).", "RPBE states of a free atom in the DFT code (1 atoms): 55 s on 8 vCPUs (AMD EPYC).", "RPBE points that settle a minimum, and its search for lower states, in the DFT code (65 atoms): 25 s on one H100.", "RPBE points that settle a saddle, and its search for lower states, in the DFT code (65 atoms): 32 s on one H100."]}